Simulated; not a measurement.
{"formula": "NiAl2O4", "space_group": "Cm", "property": "effective masses", "method": {"name": "r²SCAN+U without spin–orbit coupling or phonons, as the bare bands' conductivity masses, averaged over each edge's carriers at 300 K", "program": "The DFT code and BoltzTraP2 26.3.1"}, "notes": ["A carrier's mass is the harmonic mean over directions.", "The distance to the next band is the least at one k-point, among the states within 0.1 eV of the edge.", "The moments are held in their order, which a real crystal may have lost at 300 K. Another order, even of nearly the same energy, can halve or double a heavy mass.", "Values are capped at 50 mₑ. A heavier mass is only rough, and the interpolation's noise can make it far too light.", "These masses can depend strongly on the U, and with the same U two codes differed by a quarter in one of our tests. Real carriers in such a crystal may hop as small polarons, which are left out.", "The remaining notes are on the crystal's structure and ground state.", "In our tests on oxides of divalent Mn or Ni, the gap in r²SCAN with a U was mostly too narrow, by up to 1.8 eV.", "r²SCAN+U can choose the wrong magnetic order, or give one to a crystal that really has none."], "caution": "Some of these results are doubtful; see the notes after them.", "structure": {"cell": {"a": 9.885, "b": 5.718, "c": 13.869, "beta": 90.09}, "sites": [["Ni", "2a", 0, 0, 0], ["Ni", "2a", -0.0063, 0, 0.6252], ["Ni", "2a", 0.1637, 0, 0.1669], ["Ni", "2a", 0.3277, 0, 0.3339], ["Ni", "2a", 0.494, 0, 0.4994], ["Ni", "2a", 0.835, 0, 0.834], ["Al", "2a", 0.3252, 0, 0.7068], ["Al", "2a", 0.3396, 0, 0.9584], ["Al", "2a", 0.6608, 0, 0.0443], ["Al", "2a", 0.6616, 0, 0.6629], ["Al", "2a", 0.6668, 0, 0.2879], ["Al", "2a", 0.9885, 0, 0.3786], ["Al", "4b", 0.084, 0.2479, 0.8348], ["Al", "4b", 0.2417, 0.2515, 0.4991], ["Al", "4b", 0.414, 0.2499, 0.1673], ["O", "2a", 0.0133, 0, 0.7661], ["O", "2a", 0.1609, 0, 0.4247], ["O", "2a", 0.1694, 0, 0.9112], ["O", "2a", 0.3187, 0, 0.5778], ["O", "2a", 0.3397, 0, 0.0884], ["O", "2a", 0.4933, 0, 0.2432], ["O", "2a", 0.5064, 0, 0.7505], ["O", "2a", 0.6583, 0, 0.9119], ["O", "2a", 0.667, 0, 0.4169], ["O", "2a", 0.807, 0, 0.5763], ["O", "2a", 0.8342, 0, 0.089], ["O", "2a", 0.9882, 0, 0.2464], ["O", "4b", 0.0708, 0.2528, 0.0884], ["O", "4b", 0.0947, 0.2697, 0.5822], ["O", "4b", 0.2374, 0.2609, 0.7486], ["O", "4b", 0.257, 0.2524, 0.244], ["O", "4b", 0.399, 0.2532, 0.4224], ["O", "4b", 0.4274, 0.2451, 0.912]], "relaxed_in": "r²SCAN+U (U = 2.4 eV on Ni)", "starting_structure": "a calculated one from the Materials Project"}, "values": {"electron_mass_mₑ": 20, "electron_masses_by_direction_mₑ": {"along b": 7.1, "along a": "over 50", "along c": "over 50"}, "electron_density_of_states_mass_mₑ": 8.4, "effective_density_of_conduction_states_at_300_K_per_cm3": 6.2e+20, "distance_to_the_next_conduction_band_of_its_spin_eV": 0.07, "hole_mass_mₑ": "over 50", "hole_masses_by_direction_mₑ": {"along b": "over 50", "along a": "over 50", "along c": "over 50"}, "hole_density_of_states_mass_mₑ": 15, "effective_density_of_valence_states_at_300_K_per_cm3": 1.5e+21, "distance_to_the_next_valence_band_of_its_spin_eV": 0.2}, "ground_state": {"method": "r²SCAN+U", "program": "dft", "energy_above_hull_meV_per_atom": 28, "magnetic_order": "antiferromagnetic"}, "notes_on_the_results": {"notes": ["Electrons: 7.12 mₑ along b, 94 along a and over 75000 along c, with a harmonic mean of 19.8. Their density-of-states mass, with all bands and valleys, is 8.44 mₑ. At the edge's own wavevector, the next band of its spin lies 0.13 eV higher. Among the states within 0.1 eV of the edge, that vertical distance falls to about 0.07 eV.", "Holes: 50 mₑ along b, 72 along a and 6300 along c, with a harmonic mean of 89. Their density-of-states mass, with all bands and valleys, is 15.0 mₑ. At the edge's own wavevector, the next band of its spin lies 0.35 eV lower. Among the states within 0.1 eV of the edge, that vertical distance falls to about 0.20 eV.", "The magnetic cell is twice as large as the crystal's primitive cell. That folds the bands, so the next band can be the same one, brought from another wavevector.", "The remaining notes are on the crystal's structure and ground state.", "The crystal lies 28 meV per atom above another structure of this formula, one from OQMD in space group P4_122."], "on_the_method": {"known_error": "We have no test on magnets or on bands as narrow as its electrons' and holes', whose masses depend strongly on the functional and the U, and whose real carriers often hop as small polarons."}}, "run_times": {"this_property": ["r²SCAN+U single point with band energies, 7 runs (84 atoms, 60 k-points, spin-polarised): from 3.0 min (bands at 2 k-points) to 10 min (bands at 160 k-points) on 16 vCPUs (AMD EPYC), summing to 48 min.", "BoltzTraP2, band interpolation and Boltzmann transport (84 atoms, 12 bands, 53 irreducible k-points): 3 s on 4 vCPUs (AMD EPYC).", "Together these used 13 vCPU-hours."]}}